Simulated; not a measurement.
{"formula": "LaSc2Co9", "space_group": "R-3m", "property": "magnetocrystalline anisotropy and orbital moments", "method": {"name": "r²SCAN with spin–orbit coupling, in the projected form, by second variation, summed by tetrahedra, without the spins' canting", "program": "dft", "known_error": "On 20 ferromagnetic metals in our tests, given their measured structures and orders, it had the measured easy direction for 16 and the anisotropy constant within a factor of two for 10, but another order can reverse its sign. r²SCAN has no unique form for spins that can tilt. On 60 random magnets with small cells, in the DFT code but with smearing, older PAW data and coarser k-meshes, the spin–orbit part in its multicollinear form, which we trust less, differed from the projected form's by a median of 21%, and had the other sign for 6."}, "notes": ["The anisotropy field is 2K/M, the magnetic hardness is √(K/μ₀M²), and the bound on the energy product is for a coercivity as large as that field.", "The anisotropy is for 0 K, and includes the dipolar energy. We haven't tested the orbital moments against measurements.", "An element's sites are numbered as they come in the structure.", "The remaining notes are on the crystal's structure and ground state.", "r²SCAN puts the magnetic metals Cr, Fe and Co too low in energy beside many of their compounds, so one that has been made can seem unstable, most of all where that element is among its competing phases.", "r²SCAN can give a metal moments that are too large, or that the real one lacks, and can choose the wrong order."], "values": {"anisotropy_constant_MJ_per_m3": 1.39, "anisotropy_energy_meV_per_magnetic_atom": 0.16, "easy_axis": "c", "direction_is_clear_of_the_k_point_error": true, "anisotropy_field_T": 4.2, "magnetic_hardness_parameter": 1.61, "bound_on_the_energy_product_kJ_per_m3": 134, "spin_magnetisation_T": 0.82, "orbital_moments_μB": {"spins along c": {"La": -0.029, "Sc": -0.019, "Co1": 0.074, "Co2": 0.119, "Co3": 0.093}, "spins along a": {"La": -0.021, "Sc": -0.014, "Co1": 0.072, "Co2": 0.086, "Co3": 0.089}}}, "structure": {"cell": {"a": 4.988, "c": 23.505}, "sites": [["La", "3a", 0, 0, 0], ["Sc", "6c", 0, 0, 0.1439], ["Co", "3b", 0, 0, 0.5], ["Co", "6c", 0, 0, 0.3294], ["Co", "18h", 0.1663, 0.8337, 0.2478]], "relaxed_in": "r²SCAN", "starting_structure": "a calculated one from the Alexandria database"}, "ground_state": {"method": "r²SCAN", "program": "dft", "energy_above_hull_meV_per_atom": 40, "magnetic_order": "ferromagnetic"}, "notes_on_the_results": {"notes": ["Spin–orbit coupling is added to the collinear state by second variation. In r²SCAN the spin moments within atomic spheres are La −0.25, Sc −0.44, Co1 1.84, Co2 1.75, Co3 1.66 μB. The magnetic atoms are taken to be those of Co1, Co2 and Co3.", "The easy axis is c. Spins at right angles to it, along a, cost 0.162 meV per magnetic atom more, so K = 1.39 MJ/m³, to within about 0.07 from the k-points and how they are summed.", "In meV per magnetic atom, the energy along a less that along c is made of +0.171 from spin–orbit coupling in second variation with smearing, −0.017 from removing the smearing and +0.009 from the dipolar fields between the atoms (without a sample's shape). Half the change in each element's spin–orbit energy is La +0.025, Sc +0.000, Co +0.143. That splits what two elements cause together equally between them, and would add up to the first part if second order were exact.", "Orbital moments are means over a site's atoms, projected on orthogonalised (Löwdin) atomic orbitals, in second variation, and positive where parallel to the atom's spin.", "The dipolar part is summed over the spin density of the run without spin–orbit coupling. It leaves out each atom's field on itself, taking an atom to be all the points that lie nearest to it. With touching spheres as the atoms, it would be +0.010 meV per magnetic atom, in place of +0.009.", "In its projected form, r²SCAN sees the spin density only along the direction that is being tested, so a tilt of the spins away from that direction has no exchange field. Symmetry lets the spins cant when they lie along some of these directions. The projected form leaves out the energy of that canting, which can exceed the whole anisotropy, and reverse its sign.", "By the DFT code's own check, the state without spin–orbit coupling may be unstable. No lower one was sought, and it could have another anisotropy.", "The finest k-mesh has 2,048 points. The directions' energies are summed on it by tetrahedra, which have no smearing but converge more slowly with the k-mesh. The density, the spin and orbital moments and the elements' shares have a Gaussian smearing of 0.1 eV. The PAW data and the cutoff, of 561 eV, are the defaults of the DFT code."]}, "run_times": {"this_property": ["r²SCAN single point (12 atoms, 256 k-points, spin-polarised): 30 s on 4 vCPUs (Intel Xeon).", "NumPy and SciPy, dipolar sum over the spin density: 6 s on 4 vCPUs (Intel Xeon).", "r²SCAN single point with force-theorem magnetic anisotropy, continued from the converged state (12 atoms, 256 k-points, 2,048-point k-mesh for the non-self-consistent bands, spin-polarised): 4.4 min on 4 vCPUs (Intel Xeon).", "Together these used 20 vCPU-minutes."]}}